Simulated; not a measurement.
{"formula": "CoSn", "space_group": "Pnma", "property": "Mössbauer parameters", "of": {"nucleus": "119Sn"}, "method": {"name": "r²SCAN", "program": "dft", "known_error": "In our tests its isomer shifts missed 27 measured ones by 0.12 mm/s on average, and its splittings were typically a quarter off, and too large for tin(II)."}, "notes": ["The parameters are for atoms at rest. Velocities are for the γ ray of 23.87 keV. The splitting has the sign of eQVzz, for the excited level's tabulated quadrupole moment Q of −132 mb (Stone, IAEA, INDC(NDS)-0833, 2021).", "The hyperfine field rests on the calculated magnetic order, leaves out its orbital and dipolar parts, and isn't given as a value. At Sb in Pd₂MnSb it was 15% too large (Phys. Rev. C 13, OSTI 7362589).", "The isomer shift is against CaSnO₃ or SnO₂, from the density at the nucleus by a straight line that is fitted to the measured shifts of 27 sites. How well it ranks similar crystals hasn't been tested.", "Spin–orbit coupling is left out, which can move the gradients at and beside Sn. In our tests it moved some heavy elements' by next to nothing, and Bi's in Bi₂Se₃ by over half.", "The gradients are those of the magnetic state, whose order, uneven filling of the orbitals or slight distortion can give a site a gradient or an asymmetry that the structure's symmetry forbids.", "The remaining notes are on the crystal's structure and ground state.", "r²SCAN puts the magnetic metals Cr, Fe and Co too low in energy beside many of their compounds, so one that has been made can seem unstable, most of all where that element is among its competing phases.", "In an intermetallic compound, boride, carbide or silicide of a transition metal, the gap in r²SCAN can be too wide as well as too narrow.", "r²SCAN can choose the wrong magnetic order, or give one to a crystal that really has none."], "caution": "The crystal's structure or ground state is in some doubt; see the notes after the results.", "structure": {"cell": {"a": 5.961, "b": 3.485, "c": 6.53}, "sites": [["Co", "4c", 0.0053, 0.25, 0.2007], ["Sn", "4c", 0.2027, 0.25, 0.5725]], "relaxed_in": "r²SCAN", "starting_structure": "a guess, made by putting other elements into a known structure and scaling its cell"}, "values": {"sites": {"Sn": {"isomer_shift_mm_per_s": 1.8, "quadrupole_splitting_mm_per_s": 0.83, "Vzz_1e21_V_per_m2": -9.56, "asymmetry": 0.51, "Vzz_axis": "towards a neighbouring Co", "contact_hyperfine_field_T": null}}}, "ground_state": {"method": "r²SCAN", "program": "dft", "energy_above_hull_meV_per_atom": 147, "magnetic_order": "antiferromagnetic"}, "notes_on_the_results": {"notes": ["At Sn the calculation gives a contact hyperfine field of size 8.7 T.", "By Löwdin's projections, Sn's valence shell holds 1.49 s and 2.87 p electrons, of which the p orbital along the axis of Vzz holds 1.04 electrons, and the two across it 0.92 each on average. These counts move charge from anions to cations, so they compare only between sites with like neighbours, and to about 0.03 electron. In our tests an imbalance of under 0.2 electron followed the gradient poorly. In a few test crystals an s electron was worth about +3.6 mm/s of shift, and a p electron −0.4.", "The remaining notes are on the crystal's structure and ground state.", "Started from a learned potential's guess instead, DFT relaxes the crystal into another form, with space group P6_3/mmc and 17.28 Å³ per atom, which is 61 meV per atom lower.", "Another structure of this formula, one from the Materials Project in space group P6/mmm, lies 82 meV per atom below the crystal."]}, "run_times": {"this_property": ["r²SCAN single point with electric field gradients (8 atoms, 300 k-points, spin-polarised): 2.4 min on 4 vCPUs (AMD EPYC).", "r²SCAN single point (8 atoms, 300 k-points, spin-polarised): 2.7 min on 4 vCPUs (AMD EPYC).", "Together these used 20 vCPU-minutes."]}}